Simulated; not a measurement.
{"formula": "Nb5Mo4Mn", "space_group": "P4/mmm", "property": "electric field gradients and quadrupole couplings", "method": {"name": "r²SCAN", "program": "dft", "known_error": "In our tests on 74 crystals, none a known magnet or with a U, 83 quadrupole couplings lay typically 10% from the measured ones, but small ones can be far off, and in four salts with nearly degenerate d orbitals Fe's Mössbauer splittings were mostly 1.6 to 3 times too large."}, "notes": ["The gradients are those of the magnetic state, whose order, uneven filling of the orbitals or slight distortion can give a site a gradient or an asymmetry that the structure's symmetry forbids. An NQR line leaves out the hyperfine field of that order, which would split it.", "The remaining notes are on the crystal's structure and ground state.", "r²SCAN can give a metal moments that are too large, or that the real one lacks, and can choose the wrong order."], "caution": "Some of these results are doubtful; see the notes after them.", "structure": {"cell": {"a": 3.212, "c": 15.95}, "sites": [["Nb", "1a", 0, 0, 0], ["Nb", "2g", 0, 0, 0.202], ["Nb", "2g", 0, 0, 0.4016], ["Mo", "2h", 0.5, 0.5, 0.1008], ["Mo", "2h", 0.5, 0.5, 0.3036], ["Mn", "1d", 0.5, 0.5, 0.5]], "relaxed_in": "r²SCAN", "starting_structure": "a calculated one from the Alexandria database"}, "values": {"sites": null}, "ground_state": {"method": "r²SCAN", "program": "dft", "energy_above_hull_meV_per_atom": 32, "magnetic_order": "antiferromagnetic"}, "notes_on_the_results": {"notes": ["The gradients are for atoms at rest. Vzz is the tensor's principal value of largest size, in 10²¹ V/m², and η its asymmetry. C_Q is the size of eQVzz/h, for ⁹³Nb, which has spin 9/2 and Q = −320 mb (Stone, IAEA, INDC(NDS)-0833, 2021). A site's number counts its element's sites in the structure's order. None is given as a value, since a gradient at Nb didn't settle.", "The gradient at Nb1 didn't settle, since its Vzz of about +0.23 changes by 0.10 on a coarser mesh of k-points.", "At Nb2, Vzz = −0.25 along c and η = 0, so ⁹³Nb has C_Q = 1.95 MHz and its highest NQR line at 0.325 MHz. A coarser mesh of k-points changes it by 15%.", "At Nb3, Vzz = +0.98 along c and η = 0, so ⁹³Nb has C_Q = 7.56 MHz and its highest NQR line at 1.26 MHz. A coarser mesh of k-points changes it by 11%.", "By Löwdin's projections, Nb2's d orbitals hold 4.27 electrons, and dxy + dx²−y² − (dxz + dyz)/2 − dz² is 0.00, with z along the axis of Vzz; Nb3's d orbitals hold 4.33 electrons, and dxy + dx²−y² − (dxz + dyz)/2 − dz² is +0.01, with z along the axis of Vzz. These counts move charge from anions to cations, so they compare only between sites with like neighbours, and to about 0.03 electron. A positive imbalance makes Vzz more positive, but uneven p orbitals, which aren't counted, often outweigh it.", "Vzz at other sites: Mo1 +0.10, Mo2 +1.47, Mn −2.37. Vzz at Mo1 is unsure, since it changes much with the k-points.", "At another element's site that isn't called unsure, a coarser mesh of k-points may change the gradient by up to a quarter, or by 0.04 × 10²¹ V/m² where it is small."]}, "run_times": {"this_property": ["r²SCAN single point with electric field gradients, 2 runs (20 atoms, spin-polarised): 39 s (256 k-points) and 86 s (578 k-points) on 16 vCPUs (AMD EPYC).", "r²SCAN single point (20 atoms, 256 k-points, spin-polarised): 53 s on 16 vCPUs (Intel Xeon).", "Together these used 47 vCPU-minutes."]}}